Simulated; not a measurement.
{"formula": "FeGa(BO3)2", "space_group": "R-3", "property": "orbital make-up of the electronic states", "method": {"name": "r²SCAN+U (U = 2.5 eV on Fe), with Löwdin's projections of the states", "program": "our DFT code", "known_error": "In our tests on eleven compounds of Cr to Ni, VASP's U, which acts on other orbitals than our DFT code's, gave the d states 1 to 9 points more of the valence edge, in one made the lowest empty state another band's, and moved the d states' centre up by up to 0.4 eV and the anion's p down by up to 0.6 in the five where those were compared, while another choice of orbitals often changes a share by 10 to 60% of itself."}, "notes": ["Our DFT code projects the states on free atoms' orbitals, made orthogonal by Löwdin's method, and our own script averages over energy, so counts and shares are approximate.", "A shell's centre is the mean energy of the middle 80% of its filled states, over all its element's atoms, and its marks are the means around their 10% and 90% points. Its count includes its share of the bonds, so a formally empty shell has one too.", "What a shell has below the lowest energy that is counted, as in the 2s bands of N, O and F, is left out, so its count can be short.", "Energies are from the valence-band top, and states are counted down to −12 eV, or −17 for Ga 4s. A shell may have gaps between its marks, so its centre is a mean and needn't be a level. Weight in a distant band can pull a mark far out, and the centre too.", "The U lowers the filled states of the shell that it acts on and raises the empty ones, so these figures depend on its size.", "The shares of the highest filled and the lowest empty state are means over any states that are degenerate with them. Those within 0.3 eV can differ, since a flatter band nearby can outweigh that state.", "The rest of the states lies in shells that aren't named, such as most elements' outer s, or in no orbital, as between the atoms. Most metals' empty p shells aren't projected on, so their neighbours' counts and shares take in part of that weight.", "The remaining notes are on the crystal's structure and ground state.", "In our tests on oxides, the gap in r²SCAN with a U missed measured ones by 0.5 eV on average, and was about as often too wide as too narrow.", "r²SCAN+U can choose the wrong magnetic order, or give one to a crystal that really has none."], "values": {"filled_shells": {"Fe 3d": {"electrons_per_atom": 5.6, "centre_eV": -5.91, "lower_mark_eV": -7.4, "upper_mark_eV": -2.0}, "Ga 4s": {"electrons_per_atom": 0.5, "centre_eV": -6.75, "lower_mark_eV": -7.7, "upper_mark_eV": -3.5}, "Ga 4p": {"electrons_per_atom": 0.8, "centre_eV": -4.71, "lower_mark_eV": -6.8, "upper_mark_eV": -2.1}, "B 2p": {"electrons_per_atom": 1.0, "centre_eV": -4.81, "lower_mark_eV": -6.9, "upper_mark_eV": -2.1}, "O 2p": {"electrons_per_atom": 5.0, "centre_eV": -3.17, "lower_mark_eV": -6.6, "upper_mark_eV": -0.6}}, "shares_within_0.3_eV_of_the_valence_band_top_percent": {"O 2p": 88, "Fe 3d": 9, "the rest": 2}, "shares_within_0.3_eV_of_the_conduction_band_bottom_percent": {"Fe 3d": 92, "O 2p": 6, "B 2p": 1, "the rest": 1}, "shares_of_the_highest_filled_state_percent": {"O 2p": 91, "Fe 3d": 7, "the rest": 2}, "shares_of_the_lowest_empty_state_percent": {"Fe 3d": 92, "O 2p": 5, "Ga 4s": 1, "B 2p": 1, "the rest": 1}}, "structure": {"cell": {"a": 4.605, "c": 14.382}, "sites": [["Fe", "3a", 0, 0, 0], ["Ga", "3b", 0, 0, 0.5], ["B", "6c", 0, 0, 0.248], ["O", "18f", 0.0046, 0.3012, 0.2486]], "relaxed_in": "r²SCAN+U (U = 2.5 eV on Fe)", "starting_structure": "a calculated one from the Alexandria database"}, "ground_state": {"method": "r²SCAN+U", "program": "our DFT code", "energy_above_hull_meV_per_atom": 5, "magnetic_order": "antiferromagnetic"}, "run_times": {"this_property": ["Our DFT code, r²SCAN+U single point with density of states (20 atoms, 120 k-points, 1,056-point k-mesh for the density of states, spin-polarised): 53 s on 16 vCPUs (AMD EPYC)."]}}